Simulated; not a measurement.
{"step": "Co(EtCp)2* → Co(cyclo[C(CHCH3)CHCHCHCH])(EtCp)* + H*", "covered_by": "(EtCp)*, 3 in the cell, or 2.0 a nm²", "abbreviations": {"EtCp": "ethylcyclopentadienyl, C7H9"}, "face": "CoSi₂(111)", "about": "Part of a network of reactions for the thermal atomic layer deposition of CoSi2 on itself. The slab was cut from the crystal at rev-vdW-DF2's lattice (a = 5.349 Å), and is 10.7 Å thick, with its lowest 50% of atoms held and Si outermost. In rev-vdW-DF2 it had the lowest surface energy of 18 endings of 9 low-index faces that aren't polar, each in its smallest cell, at chemical potentials midway between those of the film's equilibria with its two neighbouring solids. In rev-vdW-DF2's tests of this slab with Cl, CO and an adatom, a finer k-mesh than the energies' moved an energy of adsorption by up to 0.02 eV (1.6%), a wider cell (where the site was the same) by 0.01 eV (1.2%), and more held layers by 0.09 eV (7.5%), where the percentages are of those energies' mean size.", "method": "Plane-wave PAW DFT in our DFT code. rev-vdW-DF2 made the structures and vibrations, from starts that learned potentials proposed, and r²SCAN+rVV10, optB88-vdW and RPBE are single points on those structures. optB88-vdW is close kin to rev-vdW-DF2, so their agreement shows little. RPBE has no dispersion, so it binds large fragments too weakly, to the slab and to each other. A star marks what is adsorbed. Energies are electronic, with no zero-point energy unless they say so. PET-MAD ran with D3 dispersion. The slab is Co48Si96, with its lowest 72 atoms held, in a cell of 1.49 nm² by 32.5 Å, with a dipole correction. Its k-mesh is 2×2 shifted for structures and 3×3 shifted for energies, which are extrapolated from a Gaussian smearing of 0.2 eV. Each energy had a search for lower electronic states. rev-vdW-DF2's also tested for a magnet, and the other methods have spin only where it found one. In a bond or a structure the slab's atoms are marked (s) and the layer's (l), and z is from the slab's highest atom under the layer alone. Atoms count as bonded within 1.22 times the sum of their covalent radii plus 0.1 Å, and hollows of different stacking aren't told apart. Wavenumbers are with the slab held still, so by the reduced mass the stretch of a bond to one of its atoms is too low, by up to about half where that atom is much the lighter. The layer is held still too, so the stretch of a heavy atom's bond to one of its light atoms can be several times too low. The layer's copies are spectators, and whatever the equation names is added to them. Every structure has that same count, which stay whole on the slab but are arranged anew, and its energy is taken against the layer alone, as its own search arranged it, which needn't be the lowest way. What is added can squeeze the spectators into the rest of a small cell, which can cost more than on a wide face at this coverage. Only a metal atom that is added, bare or in a complex, may bond to spectators, and not if one of its ligands is their like. Any other bond to one counts as another species, and so as another step. Whether such a layer would form, or last at a process's temperature, isn't tested here. Each reactant and product is at its lowest found, in a cell of its own with the whole layer. But Co(EtCp)2* was sought by landing the free molecule, so a lower form may lie behind a barrier. A path may pass through such a form, and the values still count from the given one.", "the_layer_alone_in_rev-vdW-DF2": {"copies_by_their_bonds": {"C to 1 Co and 1 Si (×2); C to 1 Si": 3}}, "search": "The learned potential PET-MAD began 18 scans and 40 guesses with the bonds half made, tried tops in 64 further arrangements of the spectators, and refined the lowest. DFT tried 2 of its lowest paths, and a lower one may exist. Moves between sites, of the spectators too, are taken to be faster than the step.", "known_errors": ["Against 15 barriers of small molecules on Ru, Rh, Ir and NiAl, derived from measurements (three are those of functionals that match molecular beams, one of them RPBE), the mean absolute error was 0.41 eV (46% of the mean size) in rev-vdW-DF2, 0.50 (55%) in r²SCAN+rVV10, 0.35 (39%) in optB88-vdW and 0.16 (18%) in RPBE. On average rev-vdW-DF2 put the 7 from the gas 0.56 eV (77%) too low, the 5 splittings on the surface 0.29 eV (31%) too low and the 3 recombinations 0.28 eV (22%) too high. In rev-vdW-DF2, 29 differences between them of over 0.2 eV (0.87 on average) were 58% off, and 86% had the right sign. So rev-vdW-DF2 missed our pass mark (0.2 eV and 25%, with differences under 50% off and 85% right in sign). RPBE met it. Trends between faces are barely tested. No measured case had a halogen, a precursor or a large ligand, or was on Mo or a silicide.", "In all 26 whole reactions that were checked against tabulated enthalpies (of metal halides, carbonyls and RuO₄), all four methods put the way from the gaseous precursor to the film too far uphill, by a mean 1.6 to 1.9 eV a molecule (47% to 57% of the mean size). Their spread doesn't show this error, and how it's shared among the steps is unknown.", "That check is of clean faces. Among spectators only two values were checked, water's binding among O on Ru and CO's barrier to burning among O on Rh (with 0.44 of a layer, against the measured 0.5), and the mean absolute error was 0.18 eV (20% of the mean size) in rev-vdW-DF2, 0.33 (37%) in r²SCAN+rVV10, 0.18 (21%) in optB88-vdW and 0.27 (30%) in RPBE. These are too few for a pass.", "A lower arrangement may exist. A fragment that is no step's reactant has seldom had such a start.", "Of 161 random states and tops on covered faces, a search twice as long from another seed found one lower by over 0.1 eV for 29 (18%), by 1.12 eV at most, and only a higher one for 25. It found one for 1 of the 2 that had none.", "In 14 random cases with no spin in the narrower cells, VASP's r²SCAN+rVV10 gave the saddles' heights over their two ends within 0.008 eV of this program's on average (1.0% of their mean size), and 0.04 eV at worst."], "outcome": "The top is a saddle that was converged on DFT's forces, with a negative curvature along its mode. DFT relaxations from its two sides gave the structures before and after it. Those could stop at 0.05 eV/Å, so either may be a shelf and no true minimum.", "top_above_the_reactants_eV": {"covered": {"rev-vdW-DF2": 1.59, "r²SCAN+rVV10": 1.61, "optB88-vdW": 1.72, "RPBE": 2.52, "range": "0.93 eV, 50% of their mean size (0.13 eV without RPBE)"}, "clean": {"rev-vdW-DF2": 1.3, "r²SCAN+rVV10": 1.34, "optB88-vdW": 1.38, "RPBE": 1.59}}, "top_above_the_free_molecule_eV": {"covered": {"rev-vdW-DF2": 0.58, "r²SCAN+rVV10": 0.6, "optB88-vdW": 0.46, "RPBE": 2.88, "range": "2.42 eV, 214% of their mean size (0.14 eV without RPBE)", "signs": "agree"}, "clean": {"rev-vdW-DF2": -0.55, "r²SCAN+rVV10": -0.62, "optB88-vdW": -0.57, "RPBE": 1.03}}, "rise_of_the_top_from_the_clean_face_eV": {"rev-vdW-DF2": 1.13, "r²SCAN+rVV10": 1.22, "optB88-vdW": 1.03, "RPBE": 1.85, "range": "0.82 eV, 63% of their mean size (0.19 eV without RPBE)", "signs": "agree"}, "rates": {"about": "By transition-state theory, at kT/h over the highest in free energy of the top and the two sides, with no tunnelling, diffusion or count of equivalent paths. Where two fragments meet, a constant is per site, and is to be multiplied by both coverages. The adsorbate's atoms vibrate harmonically on a rigid slab, with imaginary modes and those under 50 cm⁻¹ raised to that, which understates the entropy of what is loosely bound. They leave out the layer's own vibrations and the entropy of its arrangements. The products apart have no energy here, so no rise to them is counted.", "°C": [200, 300, 400], "forward": {"rev-vdW-DF2_zero_point_change_to_the_top_eV": -0.19, "rev-vdW-DF2_prefactor_over_the_top_at_300_°C_per_s": "1.6e+12", "log10_rate_constant_per_s": {"rev-vdW-DF2": [-2.8, -0.1, 1.7], "r²SCAN+rVV10": [-3.0, -0.3, 1.6], "optB88-vdW": [-4.1, -1.2, 0.8], "RPBE": [-12.7, -8.3, -5.2], "range": [9.9, 8.2, 6.9], "range_without_RPBE": [1.3, 1.1, 0.9]}}, "from_the_gas": {"about": "Of an ideal gas that is trapped at every collision, and then either leaves or takes this step, on 15 sites a nm². It assumes a free way to where the path begins, which may be a ready hole in the layer, so the real chance may be orders of magnitude lower.", "collisions_per_site_and_s_at_10_Pa": [5200.0, 4700.0, 4300.0], "log10_chance_per_collision_if_the_way_in_is_free": {"rev-vdW-DF2": [-12.1, -11.0, -10.3], "r²SCAN+rVV10": [-12.2, -11.2, -10.4], "optB88-vdW": [-10.8, -10.0, -9.4], "RPBE": [-36.5, -31.3, -27.5], "range": [25.7, 21.3, 18.1], "range_without_RPBE": [1.4, 1.2, 1.0]}}}, "in_rev-vdW-DF2": {"apart": {"Co(EtCp)2*": "it lies clear of the slab"}, "along_the_path": {"before": {"eV_against_the_top_on_the_structures_mesh": -1.0, "parting_C22–H23_Å": 1.11, "bonded": "no bond to the slab"}, "top": {"eV_against_the_top_on_the_structures_mesh": 0.0, "parting_C22–H23_Å": 1.68, "bonded": "H to 1 Co"}, "after": {"eV_against_the_top_on_the_structures_mesh": -0.26, "parting_C22–H23_Å": 2.65, "bonded": "H to 1 Co and 1 Si"}}, "at_the_top": {"bonds_to_the_slab_Å": {"H23–Co(s)": [1.77]}, "own_bonds_Å": {"C2–C6": 1.53, "Co1–C9": 2.08, "C6–C9": 1.5, "Co1–C10": 2.08, "C9–C10": 1.43, "Co1–C12": 2.03, "C10–C12": 1.43, "Co1–C14": 2.05, "C12–C14": 1.43, "Co1–C16": 2.05, "C9–C16": 1.44, "C14–C16": 1.43, "C18–C22": 1.5, "Co1–C25": 2.24, "C22–C25": 1.41, "Co1–C26": 2.06, "C25–C26": 1.45, "Co1–C28": 2.01, "C26–C28": 1.43, "Co1–C30": 2.01, "C28–C30": 1.43, "Co1–C32": 2.05, "C25–C32": 1.45, "C30–C32": 1.43}, "bader_charge_e": 0.06, "bader_charges_e": {"Co1": 0.68, "C2": 0.03, "C6": 0.07, "C9": -0.08, "C10": -0.1, "C12": -0.11, "C14": -0.1, "C16": -0.12, "C18": 0.02, "C22": -0.04, "C25": -0.03, "C26": -0.11, "C28": -0.1, "C30": -0.11, "C32": -0.12}, "work_function_eV": {"the_layer_alone": 3.88, "with_it": 3.22}, "wavenumbers_cm-1": "897i 28 33 44 58 59 70 86 116 122 165 174 183 197 218 255 281 305 322 346 370 397 425 429 462 479 563 574 577 599 626 649 682 765 790 800 805 809 814 821 831 849 853 875 879 888 896 931 965 985 1011 1016 1033 1035 1037 1043 1044 1054 1057 1084 1186 1196 1218 1244 1250 1299 1302 1337 1348 1353 1356 1363 1371 1386 1388 1419 1426 1427 1441 1451 1461 1511 2870 2906 2944 2948 2961 3010 3023 3023 3030 3118 3125 3128 3130 3135 3138 3145 3146", "to_the_nearest_spectators_Å": ["H24–H(l) 2.06", "H20–H(l) 2.10", "H33–H(l) 2.21"], "structure_Å": "Co1 0.00 0.00 4.77; C2 1.51 -3.32 5.70; H3 0.60 -3.83 6.03; H4 1.40 -3.09 4.64; H5 2.34 -4.04 5.80; C6 1.79 -2.06 6.52; H7 1.91 -2.34 7.59; H8 2.75 -1.62 6.21; C9 0.72 -1.01 6.44; C10 0.92 0.40 6.59; H11 1.88 0.89 6.71; C12 -0.35 1.05 6.48; H13 -0.53 2.12 6.52; C14 -1.36 0.04 6.31; H15 -2.42 0.21 6.18; C16 -0.70 -1.22 6.26; H17 -1.18 -2.18 6.10; C18 -3.24 -1.41 2.94; H19 -4.24 -1.49 2.50; H20 -2.64 -2.22 2.49; H21 -3.31 -1.63 4.02; C22 -2.59 -0.09 2.67; H23 -2.87 -0.02 1.02; H24 -3.18 0.81 2.89; C25 -1.21 0.03 2.89; C26 -0.44 1.22 3.17; H27 -0.86 2.22 3.25; C28 0.95 0.90 3.25; H29 1.78 1.60 3.38; C30 1.07 -0.53 3.16; H31 1.98 -1.11 3.19; C32 -0.26 -1.05 3.03; H33 -0.50 -2.11 2.97; Co(s) -3.43 -0.40 -0.62; H(l) -5.15 0.43 2.40; H(l) -2.59 -4.04 3.53; H(l) 1.23 -3.37 2.39"}}, "notes": ["In RPBE the reactant lies above the free molecule at this structure, so barriers and rates from that state mean little there."], "doubts": ["Some of these results are doubtful; see the notes after them."], "notes_on_the_results": {"doubts": ["Co(EtCp)2* on the clean face has no bond to the surface, but a Bader charge of +0.62 e in rev-vdW-DF2. The energy of such a transfer of charge depends on the cell's area, and these functionals tend to overstate it."]}, "run_times": ["a search for a fragment's layers with the learned potential PET-MAD (272 atoms): 11,290 s on 16 vCPUs (AMD EPYC).", "anneals by molecular dynamics, and relaxations with a learned potential, and not DFT (192 atoms): 61 s on one shared H100.", "relaxations with a learned potential, and not DFT (192 atoms): 2 s on one shared H100.", "rev-vdW-DF2 relaxation of a slab in our DFT code, 5 runs (192 atoms): 403 to 568 s each on 16 vCPUs (AMD EPYC, Intel Xeon).", "rev-vdW-DF2 single point on a slab in our DFT code, with a search for lower electronic states, 2 runs (192 atoms): 137 to 1,330 s each on 16 vCPUs (AMD EPYC, Intel Xeon).", "a search for a fragment's poses with the learned potential PET-MAD (177 atoms): 1,733 s on 16 vCPUs (AMD EPYC).", "a search for a step's saddles with the learned potential PET-MAD, 2 runs (177 to 225 atoms): 3,114 to 5,282 s each on 16 vCPUs (AMD EPYC).", "a search for a fragment's poses among spectators with the learned potential PET-MAD (225 atoms): 988 s on 16 vCPUs (AMD EPYC).", "rev-vdW-DF2 search for a saddle and its ends in our DFT code, with the learned potential PET-MAD choosing the steps (225 atoms): 2,572 s on 16 vCPUs (AMD EPYC).", "r²SCAN+rVV10 single point on a slab in our DFT code, with a search for lower electronic states (192 atoms): 552 s on 16 vCPUs (AMD EPYC).", "optB88-vdW single point on a slab in our DFT code, with a search for lower electronic states (192 atoms): 139 s on 16 vCPUs (AMD EPYC).", "RPBE single point on a slab in our DFT code, with a search for lower electronic states (192 atoms): 151 s on 16 vCPUs (AMD EPYC).", "rev-vdW-DF2 single point on a slab in our DFT code, with a search for lower electronic states (225 atoms): 1,470 s on 32 vCPUs (Intel Xeon).", "r²SCAN+rVV10 single point on a slab in our DFT code, with a search for lower electronic states (225 atoms): 213 s on 32 vCPUs (AMD EPYC).", "optB88-vdW single point on a slab in our DFT code, with a search for lower electronic states (225 atoms): 104 s on 32 vCPUs (AMD EPYC).", "RPBE single point on a slab in our DFT code, with a search for lower electronic states (225 atoms): 56 s on 32 vCPUs (AMD EPYC).", "rev-vdW-DF2 force constants of an adsorbate by finite differences in our DFT code, 6 runs (225 atoms): 941 to 3,490 s each on 16 vCPUs (AMD EPYC, Intel Xeon)."]}